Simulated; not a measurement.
{"formula": "Cu2ZnO4", "space_group": "P3m1", "property": "magnetic ground state among collinear orders", "method": {"name": "r²SCAN", "program": "dft", "known_error": "On oxides and halides that come out as metals without a U in our tests, it told rightly whether a magnet has a net moment or is an antiferromagnet in 25 of 44, and gave moments to 32 of 38 that have no magnetic order. Its competing phases and elements may have used any of our builds. Put on one zero, their energies agreed within 0.13 meV per atom in nine of ten, but about one magnetic run in fifty ended in another state."}, "notes": ["The moments are spins alone, and a site's is that within a sphere whose radius is about 0.4 of its atom's shortest bond.", "A label such as Cu1 counts that element's sites, in the structure's order.", "The polarisation is averaged over about 0.1 eV.", "Without a U, r²SCAN can turn an insulating oxide or halide with moments into a metal.", "r²SCAN can give a metal moments that are too large, or that the real one lacks, and can choose the wrong order."], "caution": "Some of these results are doubtful; see the notes after them.", "structure": {"cell": {"a": 5.836, "c": 14.409}, "sites": [["Cu", "1a", 0, 0, 0], ["Cu", "1a", 0, 0, 0.3759], ["Cu", "1b", "1/3", "2/3", 0.6665], ["Cu", "3d", 0.1666, 0.8334, 0.2105], ["Cu", "3d", 0.5006, 0.4994, 0.876], ["Cu", "3d", 0.8341, 0.1659, 0.5416], ["Zn", "1a", 0, 0, 0.7531], ["Zn", "1b", "1/3", "2/3", 0.0448], ["Zn", "1b", "1/3", "2/3", 0.4181], ["Zn", "1c", "2/3", "1/3", 0.0876], ["Zn", "1c", "2/3", "1/3", 0.3343], ["Zn", "1c", "2/3", "1/3", 0.7098], ["O", "1a", 0, 0, 0.1358], ["O", "1a", 0, 0, 0.6153], ["O", "1b", "1/3", "2/3", 0.2829], ["O", "1b", "1/3", "2/3", 0.8026], ["O", "1c", "2/3", "1/3", 0.4704], ["O", "1c", "2/3", "1/3", 0.95], ["O", "3d", 0.1519, 0.8481, 0.4623], ["O", "3d", 0.1774, 0.8226, 0.954], ["O", "3d", 0.4878, 0.5122, 0.1343], ["O", "3d", 0.5102, 0.4898, 0.6199], ["O", "3d", 0.821, 0.179, 0.7996], ["O", "3d", 0.8486, 0.1514, 0.2896]], "relaxed_in": "r²SCAN", "starting_structure": "a calculated one from the Materials Project"}, "values": {"magnetic_order": "ferrimagnetic", "kind_of_order_is_decided_in_this_method": false, "net_moment_μB_per_formula_unit": 1.33, "magnetisation_T": 0.22, "site_moments_μB": {"Cu1": -0.68, "Cu2": 1.01, "Cu3": 0.71, "Cu4": 0.97, "Cu5": -0.92, "Cu6": 0.99, "Zn2": -0.08, "Zn3": 0.05, "Zn5": 0.05, "Zn6": 0.08, "O1": 0.34, "O2": 0.42, "O3": 0.44, "O4": -0.31, "O5": 0.43, "O6": -0.4, "O7": 0.43, "O8": -0.44, "O9": 0.26, "O10": 0.48, "O11": -0.25, "O12": 0.42}, "spin_polarisation_at_fermi_level_percent": 16, "list_of_orders": [{"order": "the ground state's order (spins opposed in none of the Cu2–Cu6 pairs at 2.92 Å, none of the Cu2–Cu4 pairs at 2.92 Å, none of the Cu1–Cu5 pairs at 3.41 Å, all of the Cu3–Cu5 pairs at 3.48 Å and all of the Cu1–Cu4 pairs at 3.50 Å)", "energy_meV_per_magnetic_atom": -11.7}, {"order": "spins opposed in all of the Cu2–Cu6 pairs at 2.92 Å, none of the Cu2–Cu4 pairs at 2.92 Å, none of the Cu1–Cu5 pairs at 3.41 Å, all of the Cu3–Cu5 pairs at 3.48 Å and all of the Cu1–Cu4 pairs at 3.50 Å", "energy_meV_per_magnetic_atom": -9.7}, {"order": "spins opposed in none of the Cu2–Cu6 pairs at 2.92 Å, all of the Cu2–Cu4 pairs at 2.92 Å, none of the Cu1–Cu5 pairs at 3.41 Å, all of the Cu3–Cu5 pairs at 3.48 Å and all of the Cu1–Cu4 pairs at 3.50 Å", "energy_meV_per_magnetic_atom": -9.4}, {"order": "parallel spins", "energy_meV_per_magnetic_atom": 0}]}, "ground_state": {"method": "r²SCAN", "program": "dft", "energy_above_hull_meV_per_atom": 57}, "notes_on_the_results": {"notes": ["By their coarse meshes of k-points, the list's energies can be several meV off.", "The crystal lies 57 meV per atom above another structure of this formula, one from the Materials Project in space group Fd-3m.", "The magnetic order is undecided, since the lowest states are too close to rank with confidence. One of them has opposed spins and no net moment, and the values are for another. Spins are parallel out to 3.43 Å, and opposed in all of the Cu3–Cu5 pairs at 3.46 Å and in all of the Cu1–Cu4 pairs at 3.47 Å.", "This is the lowest state found from 56 collinear starts. The list's distances and energies, per Cu, are from rougher runs with fewer k-points, on the structure relaxed from parallel spins. With the two compared states relaxed and with the full k-points, this state lies 12.4 meV per Cu below parallel spins. The list leaves out further states, from −6.7 up."]}}